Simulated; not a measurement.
{"material": "amorphous Hf₅₃Zr₃₂Ti₁₅ oxide", "family": "amorphous high-κ oxides", "design": {"base": "Hf", "second": "Ti", "second_percent": 15, "third": "Zr", "third_percent": 32, "fourth": null, "fourth_percent": 0, "nitrogen": 0}, "nominal_atomic_percent": {"Hf": 17.67, "O": 66.67, "Ti": 5.0, "Zr": 10.67}, "method": "One cell of this glass, which learned potentials quenched from the melt and DFT then relaxed. One cell's values scatter about the glass's. Springs kept the hot anions from pairing. So fast a quench leaves more disorder than a real glass has, and the composition may really crystallise or unmix. VASP then calculated the cells in r²SCAN+rVV10 at one k-point, without spin. A cell counts as relaxed if no force is over 0.15 eV/Å. A learned potential proposes how the ions follow a strain or a field, and directions in which it slides are pinned. That can leave one cell's modulus a fifth too high. The moduli are Voigt's averages, an upper bound. Neighbours are counted within 1.32 times the cation's usual distance to its three nearest anions, and their means are over the cations. The mean bond length averages each kind of bond's median. The formation energy is from the elements' crystals and molecules, whose runs had their own cutoff and k-meshes, with no correction. The electrons' responses are plain r²SCAN's. The spectrum is of independent electrons on a finer mesh, with the empty bands raised by HSE06's shift. Tauc's line is fitted where α is 30,000 to 200,000 per cm, and no gap is given where it ends well below the cells' lowest transitions. The index is at 633 nm, from ε∞ in a finite field, with that spectrum's dispersion.", "check_against_measurements": {"summary": "Against measurements on dense films and bulk glasses of oxides and oxynitrides, this method's mean error, and its root-mean-square error in a change, were: density 1% low and 5% (45 cases); Young's modulus 18% low and 21% (29 cases); index 1% high and 3% (34 cases); dielectric constant κ 3% low and 37% (76 cases); Tauc gap 13% low and 23% (31 cases, and 1 with no value). Over amorphous materials of all sorts, they were 1% high and 2% for 50 bond lengths, and 1% high and 13% for 53 coordination numbers. No formation energy or thermal conductivity was compared.", "properties": {"density": {"bar": "met", "least_change_taken_as_resolved": "12%"}, "Young's modulus": {"bar": "missed, with an error in a change of 21% (23% among films), against a bar of 11% and 64% for predicting no change", "least_change_taken_as_resolved": "26%"}, "refractive index": {"bar": "missed, with an error in a change of 4.1% among films, against a bar of 3.5% and 19% for predicting no change", "least_change_taken_as_resolved": "7%"}, "dielectric constant κ": {"bar": "missed, with an error in a change of 37% (45% among films), against a bar of 15% and 90% for predicting no change", "least_change_taken_as_resolved": "57%"}, "Tauc gap": {"bar": "missed, with an error in a change of 23%, against a bar of 9% and 39% for predicting no change", "least_change_taken_as_resolved": "26%"}, "mean bond length": {"bar": "missed, with an error in a change of 2.7% among films, against a bar of 2% and 22% for predicting no change", "least_change_taken_as_resolved": "4%"}, "mean coordination number": {"bar": "missed, with an error in a change of 13% (15% among films), against a bar of 10% and 69% for predicting no change", "least_change_taken_as_resolved": "17%"}}}, "known_limit": "In the comparison with measurements, five of nine films with much La or Zr had a calculated κ of 1.6 to 1.8 times the measured one, though two of LaLuO₃ had a third too little. So a rise in κ that comes from adding either may not be real.", "atoms_in_the_cell": {"Hf": 18, "O": 66, "Ti": 5, "Zr": 10}, "density_g_per_cm3": 7.529, "youngs_modulus_gpa": 153.793, "mean_coordination": 6.455, "mean_bond_length_angstrom": 2.103, "formation_energy_ev_per_atom": -3.654, "bulk_modulus_gpa": 145.959, "shear_modulus_gpa": 58.062, "failures": [], "structure_from_the_learned_potential": {"cubic_cell_side_angstrom": 10.637, "positions_angstrom": {"Hf": [[0.333, 2.192, 7.143], [4.912, 3.538, 10.049], [6.733, 9.118, 3.496], [5.796, 1.026, 1.512], [2.378, 7.207, 2.797], [2.421, 3.567, 1.782], [3.016, 10.415, 3.063], [4.08, 8.146, 5.89], [3.288, 0.728, 7.484], [2.41, 2.621, 4.709], [5.103, 4.595, 4.196], [2.659, 4.766, 7.175], [7.519, 7.172, 5.972], [10.226, 8.726, 3.483], [10.636, 5.132, 4.033], [5.002, 6.728, 8.628], [5.633, 1.203, 4.907], [9.952, 1.903, 3.921]], "O": [[0.766, 8.744, 8.891], [3.755, 10.426, 1.127], [2.492, 2.599, 6.849], [0.77, 3.296, 3.469], [4.094, 2.193, 0.837], [3.481, 10.201, 9.218], [6.454, 2.073, 3.125], [9.451, 8.22, 1.717], [6.505, 7.703, 2.072], [9.022, 4.179, 0.1], [7.805, 8.899, 7.125], [8.839, 3.756, 4.113], [1.287, 6.449, 7.109], [5.926, 5.527, 10.202], [6.733, 5.43, 5.193], [4.223, 6.176, 3.339], [3.378, 4.379, 5.384], [6.027, 3.051, 5.594], [7.232, 10.194, 1.805], [3.917, 2.027, 9.031], [3.824, 4.704, 0.804], [3.553, 0.928, 5.05], [5.881, 8.001, 4.99], [9.217, 2.099, 2.084], [4.079, 4.708, 8.562], [7.123, 10.574, 4.992], [9.472, 5.4, 2.383], [1.396, 9.255, 2.747], [3.276, 7.324, 9.287], [8.691, 9.771, 9.825], [6.725, 2.713, 0.595], [5.21, 8.449, 7.51], [1.255, 7.358, 0.932], [1.379, 10.4, 0.192], [3.272, 8.561, 4.129], [2.581, 9.347, 6.75], [1.467, 1.13, 8.587], [8.962, 3.967, 7.668], [5.202, 0.39, 6.95], [0.604, 7.077, 4.048], [9.229, 5.87, 5.887], [8.368, 8.212, 4.382], [6.295, 4.806, 2.488], [9.019, 1.959, 5.819], [1.542, 2.38, 0.278], [6.731, 3.376, 8.838], [10.165, 0.316, 7.507], [0.836, 3.928, 8.451], [0.602, 4.163, 5.944], [9.571, 1.889, 9.644], [9.849, 6.073, 8.94], [6.978, 6.209, 7.749], [7.634, 0.878, 7.868], [1.803, 5.286, 2.894], [3.946, 6.404, 6.729], [9.632, 10.555, 4.071], [3.747, 7.738, 1.351], [0.862, 4.701, 0.55], [3.846, 3.256, 3.292], [2.149, 1.498, 2.84], [0.841, 1.429, 5.348], [6.336, 0.567, 10.054], [10.428, 8.817, 5.994], [8.224, 6.699, 0.036], [6.137, 8.304, 9.815], [5.123, 10.496, 3.303]], "Ti": [[2.918, 1.012, 10.404], [0.181, 3.386, 10.162], [7.617, 1.824, 9.398], [1.061, 8.353, 7.169], [10.323, 5.347, 7.371]], "Zr": [[10.52, 10.569, 9.511], [7.708, 8.625, 0.482], [7.866, 5.195, 9.275], [10.145, 6.327, 0.708], [7.886, 3.837, 5.912], [5.208, 6.256, 1.484], [2.589, 8.661, 10.528], [8.032, 3.652, 1.994], [6.368, 9.885, 8.37], [8.886, 10.341, 6.115]]}}, "structure_relaxed_by_dft": {"cubic_cell_side_angstrom": 10.613, "positions_angstrom": {"Hf": [[0.307, 2.193, 7.148], [4.906, 3.519, 10.02], [6.706, 9.104, 3.487], [5.786, 1.033, 1.506], [2.373, 7.186, 2.799], [2.413, 3.543, 1.781], [2.996, 10.403, 3.064], [4.078, 8.131, 5.881], [3.263, 0.724, 7.439], [2.384, 2.635, 4.705], [5.081, 4.591, 4.201], [2.659, 4.752, 7.166], [7.515, 7.153, 5.946], [10.205, 8.719, 3.467], [10.607, 5.131, 4.032], [5.003, 6.693, 8.592], [5.592, 1.193, 4.894], [9.912, 1.906, 3.929]], "O": [[0.751, 8.709, 8.875], [3.759, 10.399, 1.126], [2.484, 2.6, 6.843], [0.755, 3.29, 3.47], [4.086, 2.185, 0.833], [3.511, 10.169, 9.185], [6.446, 2.081, 3.121], [9.434, 8.208, 1.696], [6.499, 7.69, 2.061], [9.001, 4.163, 0.103], [7.765, 8.874, 7.101], [8.797, 3.747, 4.123], [1.29, 6.44, 7.085], [5.925, 5.499, 10.175], [6.712, 5.416, 5.189], [4.212, 6.174, 3.341], [3.368, 4.366, 5.371], [5.997, 3.03, 5.592], [7.222, 10.185, 1.804], [3.924, 2.011, 8.998], [3.813, 4.688, 0.798], [3.513, 0.918, 5.036], [5.871, 7.985, 4.976], [9.197, 2.098, 2.079], [4.091, 4.687, 8.534], [7.104, 10.566, 4.966], [9.444, 5.388, 2.384], [1.392, 9.238, 2.72], [3.275, 7.282, 9.261], [8.633, 9.781, 9.779], [6.692, 2.728, 0.591], [5.202, 8.418, 7.492], [1.265, 7.334, 0.927], [1.401, 10.378, 0.178], [3.255, 8.554, 4.125], [2.574, 9.332, 6.74], [1.474, 1.091, 8.545], [8.965, 3.96, 7.665], [5.182, 0.36, 6.902], [0.592, 7.069, 4.035], [9.222, 5.867, 5.872], [8.352, 8.207, 4.365], [6.271, 4.799, 2.494], [9.002, 1.96, 5.84], [1.556, 2.38, 0.244], [6.721, 3.355, 8.798], [10.137, 0.301, 7.492], [0.86, 3.927, 8.442], [0.613, 4.157, 5.938], [9.579, 1.896, 9.571], [9.872, 6.051, 8.952], [6.976, 6.185, 7.728], [7.603, 0.878, 7.843], [1.802, 5.266, 2.916], [3.948, 6.377, 6.693], [9.613, 10.536, 4.071], [3.748, 7.727, 1.36], [0.848, 4.674, 0.601], [3.841, 3.24, 3.289], [2.132, 1.51, 2.812], [0.826, 1.434, 5.348], [6.317, 0.575, 10.043], [10.396, 8.79, 5.975], [8.208, 6.696, 0.016], [6.11, 8.276, 9.792], [5.101, 10.482, 3.289]], "Ti": [[2.929, 0.997, 10.366], [0.187, 3.387, 10.144], [7.606, 1.812, 9.372], [1.058, 8.337, 7.15], [10.312, 5.34, 7.36]], "Zr": [[10.494, 10.529, 9.481], [7.684, 8.612, 0.485], [7.856, 5.176, 9.267], [10.126, 6.323, 0.704], [7.841, 3.817, 5.932], [5.195, 6.239, 1.475], [2.607, 8.632, 10.506], [8.001, 3.65, 2.013], [6.335, 9.859, 8.362], [8.852, 10.311, 6.1]]}}, "run_times": ["melt and quench on the learned potential PET-MAD-S 1.6 (with VASP's single points, to correct its pressure), 6 runs (99 to 102 atoms): 5,346 to 10,815 s each on 4 vCPUs (AMD EPYC).", "r²SCAN+rVV10 relaxation in VASP, 6 runs (99 to 102 atoms): 474 to 2,551 s each on 16 vCPUs (AMD EPYC, Intel Xeon).", "r²SCAN response to a field in VASP, 4 runs (102 atoms): 1,940 to 5,103 s each on 16 vCPUs (AMD EPYC).", "r²SCAN+rVV10 force constants in VASP, 4 runs (102 atoms): 819 to 2,763 s each on 16 vCPUs (AMD EPYC, Intel Xeon).", "r²SCAN+rVV10 elastic constants in VASP, 6 runs (99 to 102 atoms): 1,142 to 4,197 s each on 16 vCPUs (AMD EPYC).", "HSE06 levels in VASP, 4 runs (102 atoms): 225 to 346 s each on 16 vCPUs (AMD EPYC).", "r²SCAN optical spectrum in VASP, 4 runs (102 atoms): 662 to 1,212 s each on 16 vCPUs (AMD EPYC, Intel Xeon)."]}